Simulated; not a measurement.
{"formula": "Fe5Pt3", "space_group": "C2/m", "property": "magnetic moments under pressure", "method": {"name": "r²SCAN, from cells of slightly less and more volume with the shape and atoms relaxed, at 0 K", "program": "dft", "known_error": "In our tests of r²SCAN on three strongly magnetic metals, the net moment's fall with pressure was within 12% of the measured one in two of them, but three times too small in YFe₂, and in 29 crystals whose d ln m/d ln V was 1 or more, another meta-GGA found no magnetic order in half, and typically differed by a factor of two in the rest."}, "notes": ["The values leave out spin–orbit coupling.", "The remaining notes are on the crystal's structure and ground state.", "r²SCAN puts the magnetic metals Cr, Fe and Co too low in energy beside many of their compounds, so one that has been made can seem unstable, most of all where that element is among its competing phases.", "r²SCAN can give a metal moments that are too large, or that the real one lacks, and can choose the wrong order."], "caution": "Some of these results are doubtful; see the notes after them.", "structure": {"cell": {"a": 9.146, "b": 5.444, "c": 4.584, "beta": 108.21}, "sites": [["Fe", "2a", 0, 0, 0], ["Fe", "4e", 0.25, 0.25, 0], ["Fe", "4h", 0, 0.2505, 0.5], ["Pt", "2b", 0, 0.5, 0], ["Pt", "4i", 0.2455, 0, 0.4942]], "relaxed_in": "r²SCAN", "starting_structure": "a calculated one from the Alexandria database"}, "values": {"log_moment_slope_with_log_volume": 0.42, "hydrostatic_bulk_modulus_GPa": 200}, "ground_state": {"method": "r²SCAN", "program": "dft", "energy_above_hull_meV_per_atom": 41, "magnetic_order": "ferromagnetic"}, "notes_on_the_results": {"notes": ["With 2% less and more volume (steps of 0.02 in ln V), and the shape and atoms relaxed, in the same magnetic order, the pressure changes by +4.19 and −3.83 GPa, which is a bulk modulus of 200 GPa. Each 1% of volume changes a by 0.28%, b by 0.39% and c by 0.33%, and the angles too.", "The integral of the spin density's size, which is 2.24 μB per atom, changes by −0.87% when squeezed and by +0.81% when stretched, so d ln m/d ln V is 0.42. The net moment changes by −0.123 and +0.113 μB per formula unit.", "Its elastic constants didn't settle whether the structure is mechanically stable, and these results are for it with its symmetry kept.", "The remaining notes are on the crystal's structure and ground state.", "Another structure of this formula, one from Alexandria in space group Cmmm, lies 9 meV per atom below the crystal."]}, "run_times": {"this_property": ["r²SCAN relaxation in a fixed cell, 9 runs (8 atoms, 900 k-points, spin-polarised): from 27 s (2 steps) to 60 s (4 steps) on 16 vCPUs (AMD EPYC), summing to 5.9 min."]}}